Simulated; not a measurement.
{"formula": "NbPd4Au2", "space_group": "P1", "property": "Bader charges", "method": {"name": "r²SCAN, with Bader's analysis of the density", "program": "our DFT code", "known_error": "In our tests on over 100 crystals, our DFT code's and VASP's mean charges of an element differed by 0.01 e in the median, and by about 0.3 e at most, in perchlorates, where our DFT code's match a calculation with all the electrons."}, "notes": ["Sites are numbered by element in the order of the structure's list, and are given only where an element's atoms differ by 0.05 e or more.", "A Bader charge is not an oxidation state: in a salt it's usually smaller, and in an alloy it also counts how the atoms share the space.", "Our own script averages the atoms' charges, and gives any maximum of the density on a bond between two like atoms of a non-metal or metalloid to those atoms.", "Electrons between the atoms, as in an electride, count as an atom's unless the density has a maximum there.", "The values leave out spin–orbit coupling."], "values": {"mean_charges_e": {"Nb": 1.57, "Pd": -0.21, "Au": -0.36}, "charges_of_unlike_sites_e": {"Pd1": -0.25, "Pd2": -0.21, "Pd3": -0.28, "Pd4": -0.23, "Pd5": -0.12, "Pd6": -0.11, "Pd7": -0.29, "Pd8": -0.21, "Au1": -0.37, "Au2": -0.34, "Au3": -0.4, "Au4": -0.34}, "mean_basin_volumes_Å3": {"Nb": 12.7, "Pd": 15.7, "Au": 17.8}}, "structure": {"cell": {"a": 5.613, "b": 6.328, "c": 7.453, "alpha": 114.99, "beta": 100.21, "gamma": 102.97}, "sites": [["Nb", "1a", 0, 0, 0], ["Nb", "1a", 0.3698, 0.8658, 0.5733], ["Pd", "1a", 0.0877, 0.5953, 0.7115], ["Pd", "1a", 0.1544, 0.1447, 0.4242], ["Pd", "1a", 0.5102, 0.0078, 0.9925], ["Pd", "1a", 0.589, 0.6002, 0.7126], ["Pd", "1a", 0.662, 0.1561, 0.4416], ["Pd", "1a", 0.7365, 0.7352, 0.1349], ["Pd", "1a", 0.8772, 0.8763, 0.5779], ["Pd", "1a", 0.9541, 0.4451, 0.2865], ["Au", "1a", 0.2428, 0.739, 0.1479], ["Au", "1a", 0.3006, 0.3, 0.854], ["Au", "1a", 0.4517, 0.4359, 0.2902], ["Au", "1a", 0.8007, 0.2983, 0.8616]], "relaxed_in": "r²SCAN", "starting_structure": "a calculated one from the Alexandria database"}, "ground_state": {"method": "r²SCAN", "program": "our DFT code", "energy_above_hull_meV_per_atom": 50, "magnetic_order": "none"}, "run_times": {"this_property": ["Our DFT code, r²SCAN single point with Bader charges (14 atoms, 432 k-points): 85 s on 16 vCPUs (Intel Xeon)."]}}